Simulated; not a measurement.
{"formula": "RbBO2", "space_group": "R-3c", "property": "relaxed structure and ground state", "method": {"name": "PBEsol", "program": "VASP 6.6.1", "in_general": "The crystal is relaxed with density functional theory in VASP, a plane-wave PAW code, using PBEsol, a GGA functional, with spin. DFT starts from a learned potential's guess (PET-MAD or PET-OMat) where that lies near the starting structure, and from the starting structure too where the guess goes far. A few collinear magnetic orders are tried wherever a moment survives, and the relaxation keeps the starting symmetry unless such an order lowers it. All this is at 0 K, for perfectly ordered crystals, without zero-point energy, spin–orbit coupling, a Hubbard U or long-range dispersion forces. VASP gives the energies, forces and stresses, and our own optimiser moves the atoms and the cell, with the stress corrected for the finite cutoff."}, "structure": {"cell": {"a": 13.118, "c": 7.739}, "sites": [["Rb", "18e", 0.4397, 0, 0.25], ["B", "18e", 0.1104, 0, 0.25], ["O", "18e", 0.211, 0, 0.25], ["O", "18e", 0.8943, 0, 0.25]], "relaxed_in": "PBEsol", "starting_structure": "a measured one from the Crystallography Open Database", "before_relaxation": {"space_group": "R-3c", "cell": {"a": 13.157, "c": 7.743}, "sites": [["Rb", "18e", 0.4382, 0, 0.25], ["B", "18e", 0.1092, 0, 0.25], ["O", "18e", 0.2091, 0, 0.25], ["O", "18e", 0.8954, 0, 0.25]]}}, "values": {"volume_Å3_per_atom": 16.02, "density_g_per_cm3": 3.32, "formation_energy_eV_per_atom": -2.311, "band_gap_eV": 4.01, "least_direct_gap_eV": 4.01, "magnetic_order": "none"}, "measured": ["Measured at an unlisted temperature: a = 13.157 Å and c = 7.743 Å (Schmid and Schnick, Acta Crystallographica C, 2004; COD 2014187). The relaxed volume is 0.6% smaller. In the measured cell, the relaxed fractional coordinates put every atom within 0.03 Å of its measured place."], "notes_on_the_results": {"notes": ["Relaxed RbBO₂: space group R-3c, 24 atoms in the primitive cell, 16.02 Å³ per atom, 3.32 g/cm³", "Neighbours: Rb has 7 O (4 at 2.89, 2 at 2.99 and 1 at 3.00 Å). B has 3 O (1 at 1.32 and 2 at 1.42 Å). O1 has 1 B at 1.32 Å and 5 Rb (2 at 2.89, 2 at 2.99 and 1 at 3.00 Å). O2 has 2 B at 1.42 Å (124° apart) and 2 Rb at 2.89 Å. The shortest Rb–B distance is 3.22 Å and Rb–Rb 3.54 Å.", "Formation energy: −2.311 eV per atom, from bcc Rb (space group Im-3m), α-rhombohedral B (space group R-3m) and O₂ molecules.", "Magnetism: no moments survive from a start with parallel spins.", "Band gap (PBEsol): 4.01 eV, direct, at Γ."]}, "run_times": {"this_calculation": ["The learned potential PET-MAD, first guess at the structure, which DFT may not use (24 atoms): 9 s on 4 vCPUs (AMD EPYC).", "VASP, PBEsol single point, 2 runs (24 atoms): 54 s (3×3×3 k-mesh, spin-polarised, light settings) and 2.1 min (4×4×4 k-mesh) on 32 vCPUs (Intel Xeon).", "The learned potential PET-OMat, finite-difference Hessian to precondition DFT's relaxation (24 atoms): 11 s on 4 vCPUs (Intel Xeon).", "VASP, PBEsol relaxation (24 atoms, 3×3×3 k-mesh, 3 steps): 2.3 min on 32 vCPUs (AMD EPYC).", "VASP, PBEsol single point with band energies (24 atoms, 3×3×3 k-mesh, bands at 47 k-points): 3.7 min on 32 vCPUs (AMD EPYC).", "Together these used 4.8 vCPU-hours."]}}